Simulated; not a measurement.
{"formula": "LaCuW2O8", "space_group": "P-1", "property": "elastic stiffness", "method": {"name": "r²SCAN, from the stresses under strains of about 1% with the atoms relaxed, at 0 K", "program": "dft", "known_error": "In our tests of r²SCAN on semiconductors and insulators without moments, the bulk modulus was typically 6% from the measured one (167 crystals), and the shear modulus 4%, mostly too high (57)."}, "notes": ["The constants are the independent ones, in Voigt's notation, with x along a and y in the plane of a and b.", "The first three moduli are a polycrystal's, as Hill's means of Reuss's and Voigt's bounds, and they give the sound speeds and the Debye temperature. The hydrostatic bulk modulus is a single crystal's, in the limit of zero pressure. The minimum conductivity is Cahill's estimate of what vibrations alone would carry in the same solid fully disordered, at high temperature, and isn't the crystal's.", "An elastically stable crystal can still have unstable vibrations.", "The values leave out spin–orbit coupling.", "The remaining notes are on the crystal's structure and ground state.", "r²SCAN binds monovalent Cu in oxides too weakly against divalent Cu and the metal, by about 0.1 eV for each Cu atom in our test against measurement. So it makes Cu₂O unstable against CuO and Cu, though the real one is stable.", "r²SCAN puts Cu's and Ag's filled d levels too high, so such a compound's gap is typically 0.8 to 1.5 eV too narrow, and can close."], "structure": {"cell": {"a": 7.235, "b": 7.453, "c": 7.653, "alpha": 115.33, "beta": 115.44, "gamma": 90.98}, "sites": [["La", "2i", 0.1797, 0.2823, 0.4537], ["Cu", "2i", 0.2252, 0.6914, -0.0341], ["W", "2i", 0.2703, 0.2999, 0.0312], ["W", "2i", 0.3565, 0.9002, 0.7074], ["O", "2i", 0.052, 0.3092, 0.0883], ["O", "2i", 0.1495, 0.9962, 0.8041], ["O", "2i", 0.1802, 0.6476, 0.5567], ["O", "2i", 0.1987, 0.371, 0.8189], ["O", "2i", 0.2942, 0.9856, 0.5136], ["O", "2i", 0.3883, 0.1683, 0.2531], ["O", "2i", 0.4611, 0.5292, 0.2636], ["O", "2i", 0.4814, 0.8261, 0.0116]], "relaxed_in": "r²SCAN", "starting_structure": "a measured one from the Crystallography Open Database"}, "values": {"bulk_modulus_GPa": 94.5, "shear_modulus_GPa": 38.4, "young_modulus_GPa": 101, "poisson_ratio": 0.32, "elastically_stable": true, "elastic_constants_GPa": {"C11": 232, "C12": 88.9, "C13": 79.2, "C22": 156, "C23": 48.2, "C33": 116, "C44": 37.8, "C55": 36.3, "C66": 33.6, "C14": 11.5, "C15": 16.4, "C16": 15.7, "C24": 9.1, "C25": 1.2, "C26": 0.3, "C34": 4.1, "C35": 2.1, "C36": 16.3, "C45": 7.4, "C46": 0.3, "C56": 2.7}, "density_g_per_cm3": 7.1, "hydrostatic_bulk_modulus_GPa": 85.0, "bulk_modulus_bounds_GPa": [85.0, 104], "shear_modulus_bounds_GPa": [36.1, 40.7], "universal_anisotropy_index": 0.86, "bulk_over_shear_modulus": 2.46, "young_moduli_along_x_y_z_GPa": [147, 115, 81.4], "linear_compressibilities_along_x_y_z_per_TPa": [0.75, 3.91, 7.11], "longitudinal_sound_speed_km_per_s": 4.53, "transverse_sound_speed_km_per_s": 2.33, "mean_sound_speed_km_per_s": 2.6, "debye_temperature_K": 325, "minimum_lattice_thermal_conductivity_W_per_m_K": 0.9}, "ground_state": {"method": "r²SCAN", "program": "dft", "energy_above_hull_meV_per_atom": 13, "magnetic_order": "none"}, "run_times": {"this_property": ["r²SCAN relaxation in a fixed cell for the elastic constants, 13 runs (24 atoms, 4×4×4 k-mesh): from 23 s (4 steps) to 55 s (6 steps) on 16 vCPUs (AMD EPYC), summing to 9.5 min."]}}